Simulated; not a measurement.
{"formula": "VPd5Cu2", "space_group": "Pbam", "property": "altermagnetism and spin splitting", "method": {"name": "r²SCAN", "program": "dft", "known_error": "Its classing of a given order agreed with a second analysis for all 137 antiferromagnets in our tests, so it is as sure as the calculated order and structure."}, "notes": ["In the calculated order, spins are opposed in all of the V–V pairs at 3.92 Å and in none at 5.35 Å. The real crystal's pattern can be another.", "The remaining notes are on the crystal's structure and ground state.", "r²SCAN can give a metal moments that are too large, or that the real one lacks, and can choose the wrong order."], "values": {"is_altermagnet": false, "largest_spin_moment_within_a_sphere_μB": 1.54, "best_other_order_less_best_altermagnet_meV_per_magnetic_atom": -4.5}, "structure": {"cell": {"a": 5.351, "b": 10.667, "c": 3.92}, "sites": [["V", "2a", 0, 0, 0], ["Pd", "2c", 0, 0.5, 0], ["Pd", "4g", 0.0325, 0.2405, 0], ["Pd", "4h", 0.2239, 0.8839, 0.5], ["Cu", "4h", 0.2232, 0.6296, 0.5]], "relaxed_in": "r²SCAN", "starting_structure": "a calculated one from the Alexandria database"}, "ground_state": {"method": "r²SCAN", "program": "dft", "energy_above_hull_meV_per_atom": 28, "magnetic_order": "antiferromagnetic"}, "notes_on_the_results": {"notes": ["It isn't an altermagnet, since a translation takes one spin's atoms to the other's, which makes the two spins' bands the same at every k-point. Of the orders that were searched, the best altermagnet lies 4.5 meV per V higher. That compares the best order of each sort on the structure and k-points of the search's rougher runs, and so leaves out what each gains by relaxing."]}}